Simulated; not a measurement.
{"formula": "K2Na2HgP2", "space_group": "R-3m", "property": "spin–orbit splittings at the band edges", "method": {"name": "r²SCAN with spin–orbit coupling", "program": "dft", "known_error": "In our tests on 11 semiconductors with no atom heavier than tellurium, r²SCAN's split-off energies were typically 5% under the measured ones (in Carrier and Wei, arXiv:cond-mat/0403409), while its gaps are usually too narrow, and its spin splittings have had only one test against measurement (Sakano et al., arXiv:1205.3005)."}, "notes": ["The bands, and so the gap, were made self-consistent with spin–orbit coupling, with no atom moved.", "The crystal has an inversion, which with time reversal keeps every level twofold, so no band's spins are split.", "Coordinates of k are in the reciprocal axes of the conventional cell.", "The remaining notes are on the crystal's structure and ground state.", "The gap in r²SCAN+rVV10 is typically 20 to 30% too narrow, by our tests."], "structure": {"cell": {"a": 5.176, "c": 27.637}, "sites": [["K", "6c", 0, 0, 0.2051], ["Na", "6c", 0, 0, 0.3926], ["Hg", "3a", 0, 0, 0], ["P", "6c", 0, 0, 0.086]], "relaxed_in": "r²SCAN+rVV10", "starting_structure": "a calculated one, made by putting other elements into a structure from the Materials Project or the Crystallography Open Database and relaxing it with the learned potential PET-OMat"}, "values": {"r²SCAN_gap_without_the_coupling_eV": 1.36, "r²SCAN_gap_with_the_coupling_eV": 1.31, "valence_top_at": "Γ", "conduction_bottom_at": "zone-boundary point k = (0.5, 0, 0.5)", "valence_spin_splitting_meV": 0, "valence_spin_splitting_coefficient_α_eV_Å": 0, "conduction_spin_splitting_meV": 0, "conduction_spin_splitting_coefficient_α_eV_Å": 0}, "ground_state": {"method": "r²SCAN+rVV10", "program": "dft", "energy_above_hull_meV_per_atom": 26, "magnetic_order": "none"}, "notes_on_the_results": {"notes": ["Without the coupling, neither edge is a threefold level that lies clear of the other bands, so no split-off energy is given."]}, "run_times": {"this_property": ["r²SCAN single point, 2 runs (7 atoms): 8 s (49 k-points) and 12 s (196 k-points) on 4 vCPUs (Intel Xeon).", "r²SCAN single point with band energies, 2 runs (7 atoms, 49 k-points): 8 s (bands at 8 k-points) and 11 s (bands at 35 k-points) on 4 vCPUs (Intel Xeon).", "r²SCAN+SOC single point with band energies (7 atoms, 49 k-points, with a search for the band edges over many further k-points): 5 s on 16 vCPUs (AMD EPYC).", "Together these used 3.9 vCPU-minutes."]}}